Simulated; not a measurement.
{"material": "amorphous SiO₂/largely crystalline HfO₂ with an oxide layer of 75% Ag and 25% Mo", "family": "dipole layers between amorphous silica and largely crystalline hafnia", "design": {"dopant": "Mo", "codopant": "Ag", "share": 75}, "added_cations_1e14_per_cm2": {"Ag": 5.44, "Mo": 1.81}, "method": "Learned potentials made this structure. NEP89 quenched the two films, and PET-MAD relaxed them, and then, with every mass set to 25 u, melted the middle of the stack at 5000 K, held it at 3200 K for 4.5 ps, cooled it to 1400 K in 9 ps and then to 100 K, and relaxed it. r²SCAN at 500 eV (PAW, Γ point, dipole correction) then relaxed it for up to 12 steps, towards 0.12 eV/Å. Atoms tagged 0 stayed where the potentials put them, and those tagged 2 moved as one body. The undoped stacks' and crystalline oxides' values were calculated beforehand in the DFT code, with the same PAW files. A threshold shift is the vacuum step of a blank, which is the same stack with a layer of HfO₂, less this stack's.", "check_against_measurements": "This method missed its check: for six elements, differences between mean shifts were 0.32 V off, where 0.25 was allowed and predicting no change gives 0.44. That supports a large change's direction, and not its size. The other quantities are unchecked. No measured shift was compared for Ag. No measured shift was compared for Mo.", "limits": "There is no silicon channel, gate metal or fixed charge, and the layer was put at the interface by hand. The potentials have no explicit long-range electrostatics. PET-MAD's energies favour large dipoles more than r²SCAN's do, so it probably exaggerates differences between layers. The slab's free faces can set its gap. The melt's height is fixed by an assumed volume for each oxide, which the added thickness mostly repeats.", "note": "This is one small glass. Its step scatters from glass to glass by 0.6 to 1.2 V, depending on the layer, so only the mean of many is a prediction. A state's shares are as the DFT code divides it among the atoms, and another division would give other shares.", "zero_of_the_shifts": "The blank only adds HfO₂ to HfO₂, which should shift nothing, yet its vacuum step lies 0.26 ± 0.05 V from that of the stack with no layer, for an unknown cause. So the zero of these shifts is unsure by about that much, and those from the blank were mostly more negative than the measured ones.", "threshold_shift_of_all_cells_V": {"mean": -0.892, "standard_error": 0.084, "cells": 124, "mean_from_the_stack_with_no_layer": -0.617}, "r2SCAN": {"vacuum_step_hafnia_less_silica_eV": -1.291, "slab_gap_eV": 0.439, "highest_filled_state_shares": {"Si": 0.03, "O": 0.41, "Hf": 0.0, "Mo": 0.01, "Ag": 0.55}, "lowest_empty_state_shares": {"Si": 0.03, "O": 0.36, "Hf": 0.0, "Mo": 0.59, "Ag": 0.02}, "threshold_shift_V": -0.249, "largest_force_left_eV_per_angstrom": 0.06, "dopants": {"Ag": {"effective_coordination_number": 2.93, "oxygen_bond_angstrom": 2.281, "share_of_its_oxygens_on_Si": 0.65, "share_of_its_oxygens_on_Hf": 0.24}, "Mo": {"effective_coordination_number": 4.02, "oxygen_bond_angstrom": 1.791, "share_of_its_oxygens_on_Si": 0.56, "share_of_its_oxygens_on_Hf": 0.22}}, "Si_O_Si_bridges": 41, "oxygens_on_one_Si": 14, "O_O_bonds": 0}, "structure_from_the_learned_potentials": {"cell_angstrom": [10.5, 10.5, 30.0], "elements": "Si O Si O O O O Si Si Si O Si Si O O O O O Si O O O Si Si O O Si O O Si Si O Si O O O O O Si O O Si O O O O O Si Si O O O O Si Si O O O O O O Si Si O O O O Si O Si O O O Hf Hf O Hf Hf O Hf Hf O O O O O O O O O Hf Hf Hf O O O O O O O Hf Hf Hf Hf O O O O Hf O O O Hf O O Hf O O O O O Hf O O O O O Hf O O O O Hf O Hf Hf Hf Hf O O O O O Hf O O O O O O Mo Ag Ag Ag O Ag Ag Mo Ag O O", "tags": "11111001000011011001110101010110000100111000010100101100000111001011101122211121121121111122211112121112121211111212221211212212111211111211122111111111111111111", "positions_angstrom": [[7.124, 5.398, 9.963], [10.126, 4.788, 14.344], [1.58, 4.35, 10.875], [10.435, 3.64, 16.634], [6.327, 8.418, 15.027], [4.228, 0.771, 6.343], [3.615, 0.023, 8.698], [10.006, 6.529, 10.426], [8.544, 1.323, 6.459], [1.654, 8.799, 6.963], [7.317, 7.693, 6.44], [6.32, 3.353, 6.495], [3.19, 4.324, 15.224], [7.212, 0.955, 9.864], [10.498, 6.438, 8.884], [7.446, 3.809, 9.882], [8.435, 6.118, 10.746], [3.289, 8.769, 6.794], [4.272, 9.977, 7.313], [6.913, 2.486, 13.221], [0.022, 8.04, 10.829], [0.281, 2.248, 14.219], [1.027, 1.058, 6.174], [6.487, 2.454, 9.568], [3.034, 5.487, 8.36], [5.213, 2.473, 10.522], [7.544, 6.204, 7.083], [7.386, 0.336, 14.75], [8.376, 9.32, 8.323], [0.553, 6.043, 14.9], [10.332, 8.852, 13.956], [3.107, 3.1, 7.469], [0.102, 6.146, 7.305], [7.594, 2.522, 5.91], [7.888, 10.376, 6.043], [0.312, 9.558, 15.293], [9.104, 5.886, 6.776], [1.35, 9.315, 8.505], [7.063, 1.96, 14.704], [9.534, 10.43, 10.436], [0.431, 5.441, 11.234], [2.081, 4.222, 8.004], [1.308, 1.248, 7.78], [0.946, 4.78, 6.997], [2.177, 1.953, 5.396], [1.566, 3.122, 11.949], [8.712, 1.345, 8.103], [7.225, 9.404, 14.005], [7.343, 9.203, 7.043], [6.665, 4.953, 6.503], [8.499, 2.631, 15.401], [1.139, 9.95, 5.916], [2.128, 5.535, 14.938], [3.874, 5.908, 9.801], [8.544, 0.18, 9.227], [5.803, 9.532, 7.435], [6.145, 2.661, 7.974], [0.892, 7.412, 6.655], [7.179, 6.339, 8.662], [2.722, 0.928, 13.415], [1.384, 3.717, 9.398], [0.315, 9.659, 11.045], [2.012, 0.276, 8.891], [4.918, 3.121, 5.658], [3.035, 5.066, 10.959], [10.025, 1.533, 5.814], [1.554, 0.142, 10.481], [9.931, 3.355, 15.095], [5.474, 5.504, 10.246], [3.613, 2.255, 6.169], [3.725, 7.481, 10.054], [3.652, 1.754, 17.751], [1.956, 9.738, 22.755], [8.962, 8.067, 23.885], [0.223, 5.63, 22.277], [9.181, 4.497, 18.839], [8.97, 2.757, 21.677], [8.853, 2.758, 17.824], [8.972, 4.64, 22.782], [3.812, 5.865, 18.201], [5.435, 8.057, 20.152], [7.213, 6.822, 24.013], [1.97, 7.111, 18.392], [7.198, 1.163, 21.468], [5.461, 1.674, 23.459], [1.976, 9.973, 18.958], [8.961, 1.91, 19.724], [3.566, 8.398, 13.957], [0.222, 3.726, 21.267], [5.426, 9.923, 19.002], [3.704, 0.339, 23.292], [7.205, 0.338, 23.304], [5.46, 8.075, 23.879], [3.698, 9.042, 20.535], [3.708, 3.726, 21.253], [1.883, 1.984, 19.673], [0.113, 6.444, 16.384], [3.715, 9.261, 24.595], [0.136, 1.456, 17.764], [8.963, 1.67, 23.475], [0.205, 0.42, 19.566], [1.803, 2.626, 17.678], [3.732, 0.495, 19.498], [3.723, 5.633, 22.275], [3.712, 6.422, 20.24], [1.962, 1.674, 23.457], [8.808, 7.018, 18.377], [1.952, 7.168, 22.078], [7.203, 5.62, 18.541], [3.691, 1.172, 21.437], [5.65, 7.029, 18.402], [3.525, 3.676, 13.733], [1.966, 2.757, 21.668], [5.473, 4.647, 22.772], [7.252, 6.341, 20.397], [0.202, 0.336, 23.302], [5.453, 7.167, 22.073], [3.713, 6.82, 24.016], [8.925, 9.895, 18.985], [0.208, 9.256, 24.604], [4.122, 4.5, 16.518], [7.15, 0.421, 19.548], [7.202, 9.26, 24.604], [7.258, 4.024, 17.318], [1.972, 4.644, 22.774], [0.213, 6.816, 24.022], [7.222, 3.717, 21.224], [7.228, 5.631, 22.275], [1.944, 4.541, 18.273], [7.202, 8.977, 20.54], [8.707, 8.729, 13.873], [5.462, 9.74, 22.743], [5.539, 2.799, 17.597], [0.203, 9.011, 20.507], [0.202, 5.75, 18.284], [8.95, 8.004, 20.149], [5.464, 2.756, 21.634], [1.959, 8.07, 23.884], [5.469, 1.928, 19.662], [0.221, 6.418, 20.264], [0.21, 1.167, 21.475], [8.966, 7.164, 22.077], [8.956, 9.734, 22.758], [1.973, 8.04, 20.169], [0.412, 9.699, 12.662], [5.824, 2.312, 15.673], [6.462, 9.463, 12.608], [5.28, 4.543, 18.768], [7.22, 1.495, 17.804], [4.93, 5.974, 14.21], [2.046, 2.433, 13.608], [5.69, 0.865, 11.929], [5.42, 3.947, 12.385], [1.737, 8.747, 16.757], [2.286, 2.947, 15.588], [5.171, 8.514, 11.225], [2.513, 7.677, 12.059], [4.693, 7.521, 14.936], [9.405, 9.427, 16.912], [3.9, 7.258, 16.526], [0.448, 7.299, 13.859]]}, "structure_after_r2SCAN": {"cell_angstrom": [10.5, 10.5, 30.0], "elements": "Si O Si O O O O Si Si Si O Si Si O O O O O Si O O O Si Si O O Si O O Si Si O Si O O O O O Si O O Si O O O O O Si Si O O O O Si Si O O O O O O Si Si O O O O Si O Si O O O Hf Hf O Hf Hf O Hf Hf O O O O O O O O O Hf Hf Hf O O O O O O O Hf Hf Hf Hf O O O O Hf O O O Hf O O Hf O O O O O Hf O O O O O Hf O O O O Hf O Hf Hf Hf Hf O O O O O Hf O O O O O O Mo Ag Ag Ag O Ag Ag Mo Ag O O", "tags": "11111001000011011001110101010110000100111000010100101100000111001011101122211121121121111122211112121112121211111212221211212212111211111211122111111111111111111", "positions_angstrom": [[7.124, 5.399, 9.965], [10.049, 4.927, 14.309], [1.576, 4.398, 10.861], [10.387, 3.819, 16.6], [6.261, 8.572, 15.025], [4.228, 0.771, 6.343], [3.615, 0.023, 8.698], [9.999, 6.552, 10.423], [8.544, 1.323, 6.459], [1.654, 8.799, 6.963], [7.317, 7.693, 6.44], [6.32, 3.353, 6.495], [3.143, 4.483, 15.18], [7.212, 0.965, 9.866], [10.498, 6.438, 8.884], [7.439, 3.812, 9.88], [8.428, 6.137, 10.746], [3.289, 8.769, 6.794], [4.272, 9.977, 7.313], [6.949, 2.649, 13.196], [0.02, 8.064, 10.826], [0.251, 2.384, 14.234], [1.027, 1.058, 6.174], [6.471, 2.454, 9.574], [3.034, 5.487, 8.36], [5.158, 2.509, 10.465], [7.544, 6.204, 7.083], [7.319, 0.486, 14.74], [8.376, 9.32, 8.323], [0.489, 6.174, 14.856], [10.257, 8.977, 13.93], [3.107, 3.1, 7.469], [0.102, 6.146, 7.305], [7.594, 2.522, 5.91], [7.888, 10.376, 6.043], [0.23, 9.736, 15.243], [9.104, 5.886, 6.776], [1.35, 9.315, 8.505], [7.021, 2.118, 14.673], [9.538, 10.451, 10.424], [0.422, 5.471, 11.237], [2.081, 4.222, 8.004], [1.308, 1.248, 7.78], [0.946, 4.78, 6.997], [2.177, 1.953, 5.396], [1.566, 3.174, 11.943], [8.712, 1.345, 8.103], [7.154, 9.553, 13.99], [7.343, 9.203, 7.043], [6.665, 4.953, 6.503], [8.451, 2.782, 15.414], [1.139, 9.95, 5.916], [2.059, 5.662, 14.85], [3.882, 5.93, 9.787], [8.544, 0.18, 9.227], [5.803, 9.532, 7.435], [6.145, 2.661, 7.974], [0.892, 7.412, 6.655], [7.179, 6.339, 8.662], [2.671, 1.021, 13.468], [1.38, 3.734, 9.399], [0.312, 9.686, 11.031], [2.012, 0.276, 8.891], [4.918, 3.121, 5.658], [3.022, 5.125, 10.955], [10.025, 1.533, 5.814], [1.56, 0.158, 10.476], [9.876, 3.503, 15.073], [5.473, 5.518, 10.244], [3.613, 2.255, 6.169], [3.75, 7.508, 10.003], [3.58, 1.978, 17.735], [1.879, 9.999, 22.722], [8.885, 8.327, 23.852], [0.146, 5.891, 22.244], [9.13, 4.727, 18.787], [8.893, 3.016, 21.649], [8.782, 2.981, 17.79], [8.894, 4.901, 22.75], [3.742, 6.076, 18.162], [5.356, 8.301, 20.108], [7.135, 7.082, 23.98], [1.903, 7.349, 18.363], [7.12, 1.423, 21.442], [5.383, 1.935, 23.427], [1.899, 10.216, 18.96], [8.883, 2.156, 19.701], [3.502, 8.534, 13.886], [0.144, 3.988, 21.243], [5.347, 10.164, 18.982], [3.626, 0.6, 23.259], [7.127, 0.599, 23.271], [5.382, 8.336, 23.846], [3.624, 9.29, 20.52], [3.629, 3.986, 21.229], [1.801, 2.231, 19.656], [0.072, 6.601, 16.339], [3.637, 9.522, 24.562], [0.07, 1.662, 17.745], [8.885, 1.931, 23.442], [0.126, 0.662, 19.557], [1.732, 2.85, 17.662], [3.66, 0.738, 19.479], [3.646, 5.894, 22.242], [3.642, 6.672, 20.202], [1.884, 1.935, 23.424], [8.744, 7.258, 18.336], [1.874, 7.428, 22.046], [7.133, 5.864, 18.5], [3.616, 1.432, 21.41], [5.579, 7.264, 18.365], [3.5, 3.761, 13.731], [1.888, 3.017, 21.646], [5.396, 4.908, 22.739], [7.184, 6.587, 20.354], [0.124, 0.597, 23.27], [5.376, 7.428, 22.04], [3.635, 7.08, 23.983], [8.846, 10.141, 18.957], [0.131, 9.517, 24.571], [4.06, 4.684, 16.482], [7.069, 0.665, 19.53], [7.125, 9.52, 24.571], [7.186, 4.249, 17.298], [1.894, 4.905, 22.741], [0.136, 7.076, 23.989], [7.144, 3.98, 21.192], [7.15, 5.892, 22.242], [1.872, 4.77, 18.237], [7.125, 9.223, 20.51], [8.632, 8.873, 13.844], [5.384, 10.0, 22.71], [5.473, 3.022, 17.55], [0.118, 9.261, 20.488], [0.132, 5.99, 18.256], [8.872, 8.249, 20.103], [5.386, 3.014, 21.604], [1.881, 8.331, 23.851], [5.399, 2.17, 19.635], [0.147, 6.673, 20.233], [0.13, 1.431, 21.453], [8.888, 7.424, 22.044], [8.879, 9.995, 22.725], [1.897, 8.297, 20.134], [0.371, 9.783, 12.638], [5.78, 2.497, 15.638], [6.376, 9.569, 12.605], [5.207, 4.775, 18.733], [7.15, 1.718, 17.781], [4.861, 6.12, 14.193], [2.01, 2.538, 13.62], [5.486, 0.934, 11.92], [5.431, 4.016, 12.357], [1.602, 8.939, 16.727], [2.233, 3.123, 15.579], [5.143, 8.59, 11.198], [2.502, 7.792, 11.966], [4.627, 7.682, 14.885], [9.316, 9.795, 16.849], [3.827, 7.423, 16.472], [0.364, 7.433, 13.832]]}, "run_times": ["melt and quench of 2 cells with the learned potential PET-MAD, 64 runs (161 atoms): 1,907 to 6,423 s each on 4 vCPUs (AMD EPYC, Intel Xeon).", "r²SCAN relaxation, 124 runs (161 atoms): 119 to 1,151 s each on 16 vCPUs (AMD EPYC, Intel Xeon).", "HSE06 single point, 4 runs (161 atoms): 482 to 932 s each on 16 vCPUs (AMD EPYC, Intel Xeon)."]}